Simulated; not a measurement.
{"formula": "TaNbW", "space_group": "Fmm2", "property": "plasma frequency and Fermi velocity", "method": {"name": "r²SCAN", "program": "The DFT code and BoltzTraP2 26.3.1", "known_error": "In our tests on 28 metals, its plasma frequencies missed the measured ones by 13% in the median and were mostly too high, most of all in the magnets Fe and FeSn, at 1.7 and 2.6 times the measured."}, "notes": ["BoltzTraP2 interpolated the bands from 660 irreducible k-points. The sums over the Fermi surface are at 300 K, without spin–orbit coupling. The plasma frequency is Drude's, unscreened. All electrons are taken to have one mean free path λ, which isn't calculated. Correlations that make electrons heavier are left out."], "structure": {"cell": {"a": 3.236, "b": 4.655, "c": 13.7}, "sites": [["Ta", "4a", 0, 0, 0], ["Nb", "4a", 0, 0, 0.3259], ["W", "4a", 0, 0, 0.6622]], "relaxed_in": "r²SCAN", "starting_structure": "a calculated one from the Materials Project"}, "values": {"plasma_frequency_eV": 7.54, "rms_fermi_velocity_1e5_m_per_s": 6.35, "resistivity_times_mean_free_path_1e-16_ohm_m2": 5.99, "lowest_plasma_frequency_eV": 7.13, "highest_plasma_frequency_eV": 8.24, "resistivity_times_mean_free_path_along_best_axis_1e-16_ohm_m2": 5.1, "resistivity_times_mean_free_path_along_worst_axis_1e-16_ohm_m2": 6.81}, "ground_state": {"method": "r²SCAN", "program": "dft", "energy_above_hull_meV_per_atom": 45, "magnetic_order": "none"}, "notes_on_the_results": {"notes": ["The plasma frequency is 8.24 eV along a, 7.20 along c and 7.13 along b, with a root mean square of 7.54. On their own k-mesh, these sums have 0.93 states per eV and atom at the Fermi level.", "The resistivity times λ is 5.10 × 10⁻¹⁶ Ω m² along a, 6.35 along b and 6.81 along c, with a harmonic mean of 5.99.", "The remaining notes are on the crystal's structure and ground state.", "Another structure of this formula, one from Alexandria in space group C2/m, lies 25 meV per atom below the crystal."]}, "run_times": {"this_property": ["r²SCAN single point with band energies, 3 runs (3 atoms, 792 k-points): from 12 s (bands at 264 k-points) to 17 s (bands at 660 k-points) on 4 vCPUs (AMD EPYC), summing to 43 s.", "BoltzTraP2, band interpolation and Boltzmann transport, 2 runs (3 atoms, 6 bands): 11 s (264 irreducible k-points) and 11 s (660 irreducible k-points) on 4 vCPUs (AMD EPYC).", "Together these used 4.3 vCPU-minutes."]}}